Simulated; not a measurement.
{"formula": "K2NaGdCl6", "space_group": "Fm-3m", "property": "relaxed structure and formation energy", "method": {"name": "r²SCAN+rVV10", "program": "dft"}, "notes": ["A learned potential took the relaxation's first steps, and DFT finished it. No distortion of lower symmetry was looked for, except any that an order of spins or orbitals brings, so the crystal may be unstable against one.", "The hull is built from a list of measured and predicted phases of these elements, in the same method. Most of those were relaxed by a learned potential and then loosely by DFT, which in a few left the potential's cell as it was.", "The formation energy is relative to bcc K, bcc Na, ferromagnetic hcp Gd and Cl₂ molecules.", "Our list of phases has no other structure of this formula, so none was compared.", "The relaxed crystal is itself among the listed phases, one from the Materials Project.", "The gap of a halide in r²SCAN+rVV10 is typically 25 to 35% too narrow, by our tests.", "r²SCAN+rVV10 can choose the wrong magnetic order, or give one to a crystal that really has none."], "caution": "Some of these results are doubtful; see the notes after them.", "structure": {"cell": {"a": 10.556}, "sites": [["K", "8c", 0.25, 0.25, 0.25], ["Na", "4a", 0, 0, 0], ["Gd", "4b", 0.5, 0.5, 0.5], ["Cl", "24e", 0.2507, 0, 0]], "relaxed_in": "r²SCAN+rVV10", "before_relaxation": {"source": "a calculated one from the Alexandria database", "space_group": "Fm-3m", "cell": {"a": 10.772}, "sites": [["K", "8c", 0.25, 0.25, 0.25], ["Na", "4a", 0, 0, 0], ["Gd", "4b", 0.5, 0.5, 0.5], ["Cl", "24e", 0.2534, 0, 0]]}}, "values": {"formation_energy_eV_per_atom": -2.396, "energy_above_hull_meV_per_atom": 80, "cohesive_energy_eV_per_atom": 3.91, "band_gap_eV": 4.48, "gap_is_direct": true, "least_direct_gap_eV": 4.48, "density_g_per_cm3": 2.66, "volume_Å3_per_atom": 29.4, "magnetic_order": "ferromagnetic", "kind_of_order_is_decided_in_this_method": false, "net_moment_μB_per_formula_unit": 7.0, "dimensions_of_bonding": 3, "is_polar": false, "nearest_neighbours_Å": {"Gd–Cl": 2.63, "Na–Cl": 2.65, "K–Cl": 3.73}, "neighbours": {"K": "12 Cl at 3.73 Å [KCl₁₂ cuboctahedron]", "Na": "6 Cl at 2.65 Å [NaCl₆ octahedron]", "Gd": "6 Cl at 2.63 Å [GdCl₆ octahedron]", "Cl": "1 Gd at 2.63 Å, 1 Na at 2.65 Å and 4 K at 3.73 Å"}, "lowest_mixture_of_other_formulas": [{"formula": "K2GdCl5", "space_group": "Pnma", "share_of_atoms": 0.8, "formation_energy_eV_per_atom": -2.558, "structure_is_from": "the Materials Project"}, {"formula": "NaCl", "space_group": "Fm-3m", "share_of_atoms": 0.2, "formation_energy_eV_per_atom": -2.147, "structure_is_from": "the Materials Project"}], "energy_above_that_mixture_meV_per_atom": 80}, "notes_on_the_results": {"notes": ["Through its 6 Cl, Na shares corners with 6 Gd. Through its 6 Cl, Gd shares corners with 6 Na. That count leaves out K.", "The magnetic order is undecided, since the lowest states are too close to rank with confidence. The spins lie 7.5 Å or more apart and hardly couple, so they would be paramagnetic at all but the lowest temperatures.", "The band gap is direct, at Γ. Both edges of the gap belong to the minority spin."], "on_the_method": {"known_error": "On compounds with a large volume per atom in our tests, it missed measured formation enthalpies by 0.06 eV per atom and volumes by 1.7% on average. Its competing phases and elements may have used any of our builds. Put on one zero, their energies agreed within 0.13 meV per atom in nine of ten, but about one magnetic run in fifty ended in another state."}}, "run_times": {"relaxation_and_ground_state": ["The learned potential PET-OMat, first guess at the structure, which DFT may not use (10 atoms): 6 s on 4 vCPUs (AMD EPYC).", "r²SCAN+rVV10 single point, 3 runs (10 atoms, spin-polarised): from 9 s (3×3×3 k-mesh, light settings) to 11 s (4×4×4 k-mesh, light settings) on 4 vCPUs (Intel Xeon), summing to 31 s.", "r²SCAN+rVV10 single point, 2 runs (20 atoms, 32 k-points, spin-polarised, light settings): 8 to 9 s each on 16 vCPUs (Intel Xeon).", "r²SCAN+rVV10 relaxation (10 atoms, 3×3×3 k-mesh, spin-polarised, 5 steps): 18 s on 4 vCPUs (Intel Xeon).", "r²SCAN+rVV10 relaxation, 3 runs (spin-polarised, 2 steps): from 5 s (10 atoms, 5×5×5 k-mesh) to 16 s (20 atoms, 64 k-points) on 16 vCPUs, summing to 26 s.", "r²SCAN+rVV10 single point with band energies (10 atoms, 128 k-points, bands at 20 k-points, spin-polarised): 8 s on 16 vCPUs (Intel Xeon).", "r²SCAN+rVV10 single point with band energies (10 atoms, 128 k-points, bands at 2 k-points, spin-polarised): 14 s on 4 vCPUs (Intel Xeon).", "Together these used 18 vCPU-minutes."]}}